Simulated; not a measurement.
{"formula": "NaLiCdF4", "space_group": "Imma", "property": "effective masses", "method": {"name": "r²SCAN without spin–orbit coupling or phonons, as the bare bands' conductivity masses, averaged over each edge's carriers at 300 K", "program": "The DFT code and BoltzTraP2 26.3.1", "known_error": "We have no test on bands as narrow as its holes', whose masses depend strongly on the functional, and whose real carriers often hop as small polarons, while in our tests the electrons' masses of 12 semiconductors were 8% off HSE06's."}, "notes": ["A carrier's mass is the harmonic mean over directions.", "The distance to the next band is the least at one k-point, among the states within 0.1 eV of the edge.", "The remaining notes are on the crystal's structure and ground state.", "The gap of a halide in r²SCAN is typically 25 to 35% too narrow, by our tests."], "structure": {"cell": {"a": 6.233, "b": 6.558, "c": 8.955}, "sites": [["Na", "4c", 0.25, 0.25, 0.25], ["Li", "4e", 0, 0.25, 0.6371], ["Cd", "4a", 0, 0, 0], ["F", "8h", 0, 0.0016, 0.7553], ["F", "8i", 0.2479, 0.25, 0.9962]], "relaxed_in": "r²SCAN", "starting_structure": "a calculated one from the Alexandria database"}, "values": {"electron_mass_mₑ": 0.64, "electron_masses_by_direction_mₑ": {"along b": 0.59, "along c": 0.64, "along a": 0.69}, "electron_density_of_states_mass_mₑ": 0.63, "effective_density_of_conduction_states_at_300_K_per_cm3": 1.3e+19, "conduction_bottom_at": "Γ", "distance_to_the_next_conduction_band_eV": 3.47, "hole_mass_mₑ": 4.3, "hole_masses_by_direction_mₑ": {"along c": 2.6, "along b": 5.1, "along a": 8.0}, "hole_density_of_states_mass_mₑ": 4.2, "effective_density_of_valence_states_at_300_K_per_cm3": 2.2e+20, "valence_top_at": "Γ", "distance_to_the_next_valence_band_eV": 0.06}, "ground_state": {"method": "r²SCAN", "program": "dft", "energy_above_hull_meV_per_atom": 68, "magnetic_order": "none"}, "run_times": {"this_property": ["r²SCAN single point with band energies (14 atoms, 48 k-points, bands at 58 k-points): 14 s on 4 vCPUs (Intel Xeon).", "r²SCAN single point with band energies, 4 runs (14 atoms, 48 k-points): from 10 s to 18 s (both of those: bands at 320 k-points) on 16 vCPUs (Intel Xeon), summing to 51 s.", "BoltzTraP2, band interpolation and Boltzmann transport (14 atoms, 4 bands, 300 irreducible k-points): 4 s on 4 vCPUs (Intel Xeon).", "Together these used 15 vCPU-minutes."]}}